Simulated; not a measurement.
{"material": "Sc₃In on O-terminated diamond(110)", "family": "contacts to diamond", "design": {"semiconductor": "diamond", "face": "(110)", "contact": "Sc3In", "termination": "O"}, "name": "Sc₃In on O-terminated diamond(110)", "semiconductor": "diamond", "semiconductor_face": "(110)", "contact": "Sc3In", "contact_structure": "relaxed from COD 2310365", "contact_space_group": "P6_3/mmc", "spin": "none, so any magnetic order is left out", "terminating_element": "O", "segregated_element": null, "method": "Periodic cells of alternating semiconductor and contact, each with two interfaces and its own orientation of the contact, which takes the strain. The learned potential PET-MAD chose each cell's endings and arrangement. Our DFT code then relaxed all but the semiconductor's middle in r²SCAN (PAW, 480 eV). A barrier joins r²SCAN's Fermi level to the bulk's HSE06 band edges through the electrostatic potential in that middle, with spin–orbit coupling in the valence edge. It and the interface energy are means of the cell's two interfaces. The interface energy is against the bulk semiconductor and the strained contact, whose strain energy is the learned potential's, at the chemical potentials given, which are in the middle of any range that is left free, and against the pure element for any added atoms. That with no reservoir has each cell at the potentials that favour it least, of those that the two crystals allow. A relaxation has settled once its forces are under 0.12 eV/Å and the next step promises under 0.03 eV, or once they are under 0.35 eV/Å and two steps have gained under 0.03 eV.", "check_against_measurements": {"summary": "This method failed its comparison with measurements on such contacts. Against published hole barriers of 38 contacts on bare or terminated diamond, it was 0.62 eV off (root mean square), and 0.31 eV too high on average. The difference between two contacts or terminations was 0.66 eV off, which ties with the 0.67 eV of predicting none. Compounds and interface energies are unchecked. That comparison came before terminated faces were made to keep their order, and a rerun of most of those cases was no better. The calculated gap is 5.30 eV, against a measured 5.47 (as quoted by Baumann and Nemanich, Journal of Applied Physics 83, 2072, 1998). So these values are this method's, and aren't known to be a real contact's.", "properties": {}}, "notes": ["with one cell, the barrier is that of the arrangement found, and another search could give a different one", "the interface energy includes the added atoms' binding, against their own gas or crystal, so it can be negative", "every interface is clean and at 0 K; the search lets the outer 3 to 4 Å of each crystal mix, which for a reactive metal can take up most or all of the contact, as that may be only 11 Å thick", "the search is short and can miss the lowest arrangement, and the barriers have no image lowering or band bending", "the k-mesh is shifted to leave out the zone's centre, so states at a band's very edge aren't sampled; a negative barrier means that the Fermi level lies in the band, and its size is rough", "VASP supplied the band edges' small steps from the k-mesh to the true extrema, and the spin–orbit shift", "each face has one terminating atom for each of its outer atoms, and the search favoured arrangements that keep that layer on it under the contact"], "caution": "Some of these results are doubtful; see the notes after them.", "electron_barrier_eV": 3.39, "hole_barrier_eV": 1.9, "hse06_band_gap_eV": 5.3, "interface_energy_J_per_m2": -5.63, "interface_energy_with_no_reservoir_J_per_m2": -5.48, "values_are": "means over the cells", "cells_without_a_result": 0, "barrier_standard_error_eV": 0.52, "barrier_standard_error_is": "from the 0.52 eV by which such a contact's cells usually scatter", "chemical_potentials_against_the_elements_eV": {"C": 0.0, "Sc": -0.24, "In": -0.73}, "cells": [{"contact_face": "(11-20)", "contact_strains_percent": [-2.7, -4.2], "area_angstrom2": 53.8, "formula": "C168In8O24Sc28", "electron_barrier_eV": 3.39, "hole_barrier_eV": 1.9, "interface_energy_J_per_m2": -5.63, "rough_electron_barriers_at_the_semiconductors_upper_and_lower_faces_from_the_field_in_its_middle_eV": [3.51, 3.28], "k_mesh": [6, 4, 1], "largest_force_eV_per_angstrom": 0.149, "relaxation_settled": true, "thickest_mixed_layer_angstrom": 0.0, "contact_atoms": 36, "contact_atoms_over_3.6_angstrom_from_the_semiconductors": 28, "structure_from_the_learned_potential": {"lattice_angstrom": [[5.035, 0.0, 0.0], [0.0, 10.682, 0.0], [0.108, -0.213, 36.401]], "species": ["In", "In", "Sc", "Sc", "O", "Sc", "Sc", "Sc", "Sc", "O", "O", "O", "O", "O", "O", "O", "O", "O", "O", "O", "C", "C", "C", "C", "C", "C", "C", "C", "C", "C", "C", "C", "C", "C", "C", "C", "C", "C", "C", "C", "C", "C", "C", "C", "C", "C", "C", "C", "C", "C", "C", "C", "C", "C", "C", "C", "C", "C", "C", "C", "C", "C", "C", "C", "C", "C", "C", "C", "C", "C", "C", "C", "C", "C", "C", "C", "C", "C", "C", "C", "C", "C", "C", "C", "C", "C", "C", "C", "C", "C", "C", "C", "C", "C", "C", "C", "C", "C", "C", "C", "C", "C", "C", "C", "C", "C", "C", "C", "C", "C", "C", "C", "C", "C", "C", "C", "C", "C", "C", "C", "C", "C", "C", "C", "C", "C", "C", "C", "C", "C", "C", "C", "C", "C", "C", "C", "C", "C", "C", "C", "C", "C", "C", "C", "C", "C", "C", "C", "C", "C", "C", "C", "C", "C", "C", "C", "C", "C", "C", "C", "C", "C", "C", "C", "C", "C", "C", "C", "C", "C", "C", "C", "C", "C", "C", "C", "C", "C", "C", "C", "C", "C", "C", "C", "C", "C", "C", "C", "O", "O", "O", "O", "O", "O", "O", "O", "O", "O", "O", "Sc", "Sc", "Sc", "Sc", "O", "In", "Sc", "Sc", "In", "Sc", "Sc", "Sc", "Sc", "In", "In", "Sc", "Sc", "Sc", "Sc", "Sc", "Sc", "In", "In", "Sc", "Sc", "Sc", "Sc", "Sc", "Sc"], "cartesian_positions_angstrom": [[1.638, 10.067, -14.356], [4.179, 6.423, -14.412], [1.606, 4.232, -14.295], [4.585, 1.886, -14.06], [0.486, 3.259, -12.947], [4.095, 9.417, -12.062], [1.577, 7.128, -12.049], [4.295, 4.678, -11.931], [2.205, 1.259, -11.947], [2.754, 6.056, -10.959], [2.553, 10.283, -10.872], [0.081, 6.223, -10.918], [3.725, 1.718, -10.847], [5.012, 10.318, -10.729], [3.765, 8.184, -10.657], [1.23, 8.254, -10.675], [2.373, 3.514, -10.607], [1.005, 1.601, -10.656], [1.279, 4.336, -10.541], [4.341, 4.0, -10.031], [2.665, 5.912, -9.566], [2.506, 9.79, -9.548], [5.017, 9.768, -9.48], [0.108, 6.045, -9.49], [3.756, 8.879, -9.471], [1.256, 8.908, -9.487], [3.671, 1.945, -9.468], [1.099, 2.032, -9.418], [1.353, 5.191, -9.365], [2.414, 2.776, -9.326], [3.951, 5.138, -9.237], [4.83, 2.878, -9.218], [2.473, 0.049, -8.297], [0.043, 7.1, -8.289], [4.995, 0.04, -8.266], [3.72, 0.91, -8.267], [2.575, 7.053, -8.283], [3.792, 7.96, -8.264], [1.302, 7.954, -8.279], [1.188, 0.947, -8.235], [1.264, 4.434, -8.066], [2.507, 3.587, -8.066], [3.79, 4.454, -7.959], [5.005, 3.58, -7.959], [2.506, 9.79, -6.999], [5.029, 9.791, -6.995], [3.779, 8.89, -6.988], [1.267, 8.888, -6.997], [3.754, 1.771, -6.921], [0.012, 6.249, -6.932], [2.525, 6.242, -6.922], [1.236, 1.766, -6.902], [1.261, 5.365, -6.882], [2.499, 2.651, -6.879], [3.777, 5.378, -6.832], [-0.012, 2.648, -6.828], [2.51, 10.66, -5.696], [3.775, 8.028, -5.69], [5.028, 10.661, -5.693], [3.763, 0.864, -5.685], [1.264, 8.026, -5.694], [0.004, 7.147, -5.688], [2.52, 7.147, -5.681], [1.254, 0.859, -5.68], [1.253, 4.454, -5.63], [3.773, 4.461, -5.609], [5.027, 3.553, -5.605], [2.509, 3.555, -5.628], [2.518, 9.788, -4.422], [-0.003, 9.79, -4.417], [3.777, 8.904, -4.417], [-0.003, 6.241, -4.41], [1.258, 8.908, -4.422], [3.773, 1.77, -4.404], [2.513, 6.244, -4.407], [1.257, 5.353, -4.395], [1.254, 1.765, -4.41], [3.769, 5.352, -4.385], [5.034, 2.664, -4.385], [2.513, 2.66, -4.389], [0.0, 7.121, -3.147], [3.777, 4.451, -3.147], [0.0, 0.0, -3.147], [3.777, 8.011, -3.147], [0.0, 3.561, -3.147], [3.777, 0.89, -3.147], [2.518, 7.121, -3.147], [1.259, 4.451, -3.147], [2.518, 0.0, -3.147], [1.259, 8.011, -3.147], [2.518, 3.561, -3.147], [1.259, 0.89, -3.147], [1.259, 8.902, -1.888], [0.0, 6.231, -1.888], [1.259, 1.78, -1.888], [0.0, 9.792, -1.888], [1.259, 5.341, -1.888], [0.0, 2.67, -1.888], [3.777, 8.902, -1.888], [2.518, 6.231, -1.888], [3.777, 1.78, -1.888], [2.518, 9.792, -1.888], [3.777, 5.341, -1.888], [2.518, 2.67, -1.888], [2.518, 0.0, -0.629], [1.259, 8.011, -0.629], [2.518, 3.561, -0.629], [1.259, 0.89, -0.629], [2.518, 7.121, -0.629], [1.259, 4.451, -0.629], [0.0, 0.0, -0.629], [3.777, 8.011, -0.629], [0.0, 3.561, -0.629], [3.777, 0.89, -0.629], [0.0, 7.121, -0.629], [3.777, 4.451, -0.629], [3.777, 1.78, 0.629], [2.518, 9.792, 0.629], [3.777, 5.341, 0.629], [2.518, 2.67, 0.629], [3.777, 8.902, 0.629], [2.518, 6.231, 0.629], [1.259, 1.78, 0.629], [0.0, 9.792, 0.629], [1.259, 5.341, 0.629], [0.0, 2.67, 0.629], [1.259, 8.902, 0.629], [0.0, 6.231, 0.629], [0.0, 3.561, 1.888], [3.777, 0.89, 1.888], [0.0, 7.121, 1.888], [3.777, 4.451, 1.888], [0.0, 0.0, 1.888], [3.777, 8.011, 1.888], [2.518, 3.561, 1.888], [1.259, 0.89, 1.888], [2.518, 7.121, 1.888], [1.259, 4.451, 1.888], [2.518, 0.0, 1.888], [1.259, 8.011, 1.888], [1.259, 5.341, 3.147], [0.0, 2.67, 3.147], [1.259, 8.902, 3.147], [0.0, 6.231, 3.147], [1.259, 1.78, 3.147], [0.0, 9.792, 3.147], [3.777, 5.341, 3.147], [2.518, 2.67, 3.147], [3.777, 8.902, 3.147], [2.518, 6.231, 3.147], [3.777, 1.78, 3.147], [2.518, 9.792, 3.147], [2.515, 7.139, 4.355], [1.262, 4.417, 4.356], [3.782, 4.42, 4.385], [5.028, 7.135, 4.382], [3.76, 8.013, 4.411], [0.012, 3.547, 4.422], [1.249, 8.019, 4.41], [5.022, -0.01, 4.428], [3.785, 0.902, 4.435], [1.267, 0.892, 4.42], [2.528, 3.544, 4.428], [2.52, 10.678, 4.455], [2.496, 6.212, 5.497], [1.278, 5.343, 5.51], [5.018, 6.203, 5.571], [3.781, 5.349, 5.581], [4.986, 9.747, 5.704], [1.291, 1.809, 5.683], [3.809, 1.826, 5.724], [0.061, 2.709, 5.743], [1.206, 8.884, 5.736], [3.709, 8.854, 5.742], [2.562, 2.688, 5.758], [2.484, 9.74, 5.766], [2.332, 6.94, 6.743], [1.452, 4.653, 6.804], [4.922, 7.018, 6.817], [-0.014, 0.018, 6.873], [1.242, 0.88, 6.862], [3.873, 4.559, 6.866], [3.784, 0.909, 6.932], [1.14, 7.874, 6.942], [2.511, 0.032, 6.977], [3.615, 7.749, 7.024], [0.151, 3.826, 7.061], [2.622, 3.726, 7.052], [1.925, 5.837, 7.604], [4.987, 6.205, 7.979], [1.139, 1.601, 7.978], [0.037, 10.079, 8.061], [3.796, 1.562, 8.122], [3.878, 5.425, 8.05], [1.182, 8.141, 8.319], [2.513, 10.279, 8.328], [0.192, 3.567, 8.398], [3.544, 7.95, 8.385], [2.6, 3.548, 8.496], [2.312, 1.57, 9.352], [4.002, 9.498, 9.397], [1.515, 6.692, 9.493], [4.119, 4.111, 9.781], [-0.186, 5.955, 10.325], [4.374, 0.845, 11.864], [4.285, 6.547, 12.038], [1.774, 9.482, 11.971], [1.92, 4.526, 12.172], [4.402, 3.637, 13.502], [1.855, 1.669, 13.336], [4.333, 9.105, 13.725], [1.786, 7.106, 13.829], [4.334, 6.271, 15.372], [1.825, 9.84, 15.323], [1.854, 4.336, 15.242], [4.364, 1.058, 15.256], [4.337, 8.998, 16.933], [1.814, 7.048, 17.003], [4.364, 3.701, 17.02], [1.854, 1.756, 17.02], [4.387, 0.922, 18.563], [1.834, 4.495, 18.67], [1.807, 9.643, 18.679], [4.321, 6.471, 18.818], [4.351, 3.653, 20.117], [1.941, 1.609, 20.256], [4.282, 9.213, 20.597], [1.782, 7.096, 20.645]]}, "structure_relaxed_in_r2scan": {"lattice_angstrom": [[5.035, 0.0, 0.0], [0.0, 10.682, 0.0], [0.032, -0.229, 36.348]], "species": ["In", "In", "Sc", "Sc", "O", "Sc", "Sc", "Sc", "Sc", "O", "O", "O", "O", "O", "O", "O", "O", "O", "O", "O", "C", "C", "C", "C", "C", "C", "C", "C", "C", "C", "C", "C", "C", "C", "C", "C", "C", "C", "C", "C", "C", "C", "C", "C", "C", "C", "C", "C", "C", "C", "C", "C", "C", "C", "C", "C", "C", "C", "C", "C", "C", "C", "C", "C", "C", "C", "C", "C", "C", "C", "C", "C", "C", "C", "C", "C", "C", "C", "C", "C", "C", "C", "C", "C", "C", "C", "C", "C", "C", "C", "C", "C", "C", "C", "C", "C", "C", "C", "C", "C", "C", "C", "C", "C", "C", "C", "C", "C", "C", "C", "C", "C", "C", "C", "C", "C", "C", "C", "C", "C", "C", "C", "C", "C", "C", "C", "C", "C", "C", "C", "C", "C", "C", "C", "C", "C", "C", "C", "C", "C", "C", "C", "C", "C", "C", "C", "C", "C", "C", "C", "C", "C", "C", "C", "C", "C", "C", "C", "C", "C", "C", "C", "C", "C", "C", "C", "C", "C", "C", "C", "C", "C", "C", "C", "C", "C", "C", "C", "C", "C", "C", "C", "C", "C", "C", "C", "C", "C", "O", "O", "O", "O", "O", "O", "O", "O", "O", "O", "O", "Sc", "Sc", "Sc", "Sc", "O", "In", "Sc", "Sc", "In", "Sc", "Sc", "Sc", "Sc", "In", "In", "Sc", "Sc", "Sc", "Sc", "Sc", "Sc", "In", "In", "Sc", "Sc", "Sc", "Sc", "Sc", "Sc"], "cartesian_positions_angstrom": [[1.656, 10.177, -14.364], [4.145, 6.599, -14.322], [1.514, 4.331, -14.242], [4.513, 1.91, -14.084], [0.216, 3.434, -13.067], [4.168, 9.382, -12.07], [1.519, 7.112, -12.065], [4.138, 4.731, -11.936], [2.243, 1.122, -11.94], [2.722, 6.106, -10.934], [2.565, 10.254, -10.838], [0.059, 6.225, -10.914], [3.714, 1.709, -10.846], [5.036, 10.331, -10.718], [3.782, 8.195, -10.633], [1.241, 8.264, -10.684], [2.424, 3.587, -10.59], [1.016, 1.681, -10.733], [1.281, 4.335, -10.53], [4.37, 4.012, -10.047], [2.658, 5.924, -9.555], [2.524, 9.777, -9.528], [5.039, 9.776, -9.48], [0.1, 6.052, -9.495], [3.779, 8.885, -9.455], [1.27, 8.898, -9.486], [3.686, 1.952, -9.485], [1.111, 2.054, -9.47], [1.345, 5.191, -9.365], [2.434, 2.796, -9.346], [3.954, 5.142, -9.241], [4.85, 2.879, -9.239], [2.489, 0.052, -8.302], [0.048, 7.099, -8.281], [5.014, 0.039, -8.268], [3.741, 0.913, -8.279], [2.575, 7.065, -8.282], [3.804, 7.966, -8.253], [1.3, 7.966, -8.273], [1.204, 0.951, -8.256], [1.267, 4.433, -8.066], [2.512, 3.589, -8.069], [3.794, 4.45, -7.97], [5.011, 3.579, -7.975], [2.513, 9.8, -7.002], [5.035, 9.797, -6.989], [3.782, 8.895, -6.986], [1.272, 8.895, -6.991], [3.765, 1.767, -6.934], [0.02, 6.246, -6.93], [2.533, 6.24, -6.929], [1.247, 1.773, -6.918], [1.27, 5.361, -6.884], [2.512, 2.651, -6.885], [3.785, 5.372, -6.836], [-0.006, 2.647, -6.84], [2.516, 10.67, -5.699], [3.78, 8.03, -5.691], [5.036, 10.667, -5.691], [3.773, 0.87, -5.69], [1.267, 8.032, -5.692], [0.01, 7.148, -5.686], [2.522, 7.145, -5.684], [1.258, 0.872, -5.681], [1.262, 4.456, -5.633], [3.779, 4.46, -5.61], [5.035, 3.555, -5.612], [2.518, 3.558, -5.634], [2.52, 9.792, -4.423], [-0.0, 9.789, -4.418], [3.777, 8.904, -4.416], [0.003, 6.243, -4.411], [1.263, 8.907, -4.417], [3.776, 1.768, -4.41], [2.518, 6.242, -4.408], [1.26, 5.35, -4.396], [1.259, 1.771, -4.406], [3.778, 5.35, -4.386], [5.035, 2.662, -4.386], [2.519, 2.661, -4.397], [0.0, 7.121, -3.147], [3.777, 4.451, -3.147], [0.0, 0.0, -3.147], [3.777, 8.011, -3.147], [0.0, 3.561, -3.147], [3.777, 0.89, -3.147], [2.518, 7.121, -3.147], [1.259, 4.451, -3.147], [2.518, 0.0, -3.147], [1.259, 8.011, -3.147], [2.518, 3.561, -3.147], [1.259, 0.89, -3.147], [1.259, 8.902, -1.888], [0.0, 6.231, -1.888], [1.259, 1.78, -1.888], [0.0, 9.792, -1.888], [1.259, 5.341, -1.888], [0.0, 2.67, -1.888], [3.777, 8.902, -1.888], [2.518, 6.231, -1.888], [3.777, 1.78, -1.888], [2.518, 9.792, -1.888], [3.777, 5.341, -1.888], [2.518, 2.67, -1.888], [2.518, 0.0, -0.629], [1.259, 8.011, -0.629], [2.518, 3.561, -0.629], [1.259, 0.89, -0.629], [2.518, 7.121, -0.629], [1.259, 4.451, -0.629], [0.0, 0.0, -0.629], [3.777, 8.011, -0.629], [0.0, 3.561, -0.629], [3.777, 0.89, -0.629], [0.0, 7.121, -0.629], [3.777, 4.451, -0.629], [3.777, 1.78, 0.629], [2.518, 9.792, 0.629], [3.777, 5.341, 0.629], [2.518, 2.67, 0.629], [3.777, 8.902, 0.629], [2.518, 6.231, 0.629], [1.259, 1.78, 0.629], [0.0, 9.792, 0.629], [1.259, 5.341, 0.629], [0.0, 2.67, 0.629], [1.259, 8.902, 0.629], [0.0, 6.231, 0.629], [0.0, 3.561, 1.888], [3.777, 0.89, 1.888], [0.0, 7.121, 1.888], [3.777, 4.451, 1.888], [0.0, 0.0, 1.888], [3.777, 8.011, 1.888], [2.518, 3.561, 1.888], [1.259, 0.89, 1.888], [2.518, 7.121, 1.888], [1.259, 4.451, 1.888], [2.518, 0.0, 1.888], [1.259, 8.011, 1.888], [1.259, 5.341, 3.147], [0.0, 2.67, 3.147], [1.259, 8.902, 3.147], [0.0, 6.231, 3.147], [1.259, 1.78, 3.147], [0.0, 9.792, 3.147], [3.777, 5.341, 3.147], [2.518, 2.67, 3.147], [3.777, 8.902, 3.147], [2.518, 6.231, 3.147], [3.777, 1.78, 3.147], [2.518, 9.792, 3.147], [2.514, 7.141, 4.353], [1.264, 4.426, 4.363], [3.787, 4.43, 4.388], [5.026, 7.137, 4.379], [3.759, 8.017, 4.416], [0.014, 3.554, 4.42], [1.247, 8.02, 4.416], [5.022, -0.011, 4.428], [3.78, 0.903, 4.437], [1.261, 0.899, 4.422], [2.531, 3.556, 4.425], [2.513, 10.679, 4.452], [2.504, 6.216, 5.502], [1.284, 5.345, 5.52], [5.03, 6.211, 5.564], [3.791, 5.353, 5.58], [4.994, 9.755, 5.706], [1.284, 1.815, 5.681], [3.805, 1.829, 5.724], [0.054, 2.713, 5.743], [1.214, 8.888, 5.742], [3.719, 8.856, 5.75], [2.556, 2.692, 5.752], [2.491, 9.75, 5.764], [2.347, 6.937, 6.757], [1.444, 4.654, 6.814], [4.942, 7.016, 6.818], [-0.012, 0.02, 6.878], [1.245, 0.887, 6.858], [3.872, 4.567, 6.874], [3.782, 0.911, 6.933], [1.159, 7.868, 6.958], [2.508, 0.035, 6.975], [3.636, 7.752, 7.034], [0.15, 3.833, 7.092], [2.623, 3.735, 7.048], [1.925, 5.835, 7.624], [5.012, 6.177, 7.954], [1.142, 1.616, 7.963], [0.048, 10.073, 8.058], [3.8, 1.565, 8.12], [3.86, 5.45, 8.045], [1.214, 8.126, 8.327], [2.491, 10.283, 8.321], [0.178, 3.584, 8.429], [3.593, 7.984, 8.378], [2.597, 3.551, 8.483], [2.31, 1.612, 9.346], [3.965, 9.55, 9.388], [1.433, 6.659, 9.517], [4.079, 4.152, 9.799], [-0.279, 6.005, 10.335], [4.265, 0.922, 11.894], [4.179, 6.67, 12.01], [1.678, 9.509, 11.984], [1.806, 4.569, 12.095], [4.281, 3.747, 13.48], [1.74, 1.732, 13.286], [4.22, 9.161, 13.752], [1.685, 7.145, 13.804], [4.227, 6.369, 15.363], [1.714, 9.903, 15.311], [1.749, 4.405, 15.154], [4.254, 1.144, 15.165], [4.231, 9.129, 16.979], [1.709, 7.126, 17.004], [4.25, 3.809, 17.019], [1.748, 1.822, 16.987], [4.287, 1.027, 18.625], [1.715, 4.577, 18.68], [1.709, 9.722, 18.756], [4.213, 6.583, 18.836], [4.224, 3.792, 20.145], [1.816, 1.766, 20.201], [4.213, 9.257, 20.627], [1.674, 7.142, 20.643]]}}], "notes_on_the_results": {"notes": ["in cell 1 some or most of the terminating atoms have left the carbon, so the face is no longer as it's named", "the search could add or remove atoms at the chemical potentials given, as if from a reservoir, and the interface energy includes what that gained; had the two crystals been their only source, with pure elements left over, the same cells would give −5.48 J/m², or less if those elements reacted in turn"]}, "run_times": ["structure search with the learned potential PET-MAD (228 atoms): 1,581 s on 16 vCPUs (AMD EPYC).", "r²SCAN relaxation in our DFT code (228 atoms): 1,232 s on 16 vCPUs (Intel Xeon).", "r²SCAN single point in our DFT code (228 atoms): 1,722 s on 16 vCPUs (Intel Xeon)."]}